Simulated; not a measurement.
{"formula": "TaFe2", "space_group": "P6_3/mmc", "property": "Bader charges", "method": {"name": "r²SCAN, with Bader's analysis of the density", "program": "our DFT code", "known_error": "In our tests on over 100 crystals, our DFT code's and VASP's mean charges of an element differed by 0.01 e in the median, and by about 0.3 e at most, in perchlorates, where our DFT code's match a calculation with all the electrons."}, "notes": ["A Bader charge is not an oxidation state: in a salt it's usually smaller, and in an alloy it also counts how the atoms share the space.", "Our own script averages the atoms' charges, and gives any maximum of the density on a bond between two like atoms of a non-metal or metalloid to those atoms.", "Electrons between the atoms, as in an electride, count as an atom's unless the density has a maximum there.", "The values leave out spin–orbit coupling.", "The remaining notes are on the crystal's structure and ground state.", "r²SCAN can give a metal moments that are too large, or that the real one lacks, and can choose the wrong order."], "structure": {"cell": {"a": 4.863, "c": 7.908}, "sites": [["Ta", "4f", "1/3", "2/3", 0.0577], ["Fe", "2a", 0, 0, 0], ["Fe", "6h", 0.8307, 0.6614, 0.25]], "relaxed_in": "r²SCAN", "starting_structure": "a calculated one from the Materials Project"}, "values": {"mean_charges_e": {"Ta": 0.82, "Fe": -0.41}, "mean_basin_volumes_Å3": {"Ta": 15.3, "Fe": 12.6}}, "ground_state": {"method": "r²SCAN", "program": "our DFT code", "energy_above_hull_meV_per_atom": 0, "magnetic_order": "ferromagnetic"}, "run_times": {"this_property": ["Our DFT code, r²SCAN single point with Bader charges (12 atoms, 700 k-points, spin-polarised): 26 s on 16 vCPUs (AMD EPYC)."]}}